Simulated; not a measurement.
{"formula": "Ba5Zn", "space_group": "C2/m", "property": "relaxed structure and formation energy", "method": {"name": "r²SCAN", "program": "dft", "known_error": "On alloys and other crystals with few anions or none in our tests, it missed measured formation enthalpies by 0.05 eV per atom and volumes by 1.5% on average. Its competing phases and elements may have used any of our builds. Put on one zero, their energies agreed within 0.13 meV per atom in nine of ten, but about one magnetic run in fifty ended in another state."}, "notes": ["A learned potential took the relaxation's first steps, and DFT finished it. No distortion of lower symmetry was looked for, except any that an order of spins or orbitals brings, so the crystal may be unstable against one.", "The hull is built from a list of measured and predicted phases of these elements, in the same method. Most of those were relaxed by a learned potential and then loosely by DFT, which in a few left the potential's cell as it was.", "The states at the Fermi level are averaged over about 0.1 eV.", "A label such as Ba1 counts that element's sites, in the structure's order.", "The formation energy is relative to bcc Ba and hcp Zn.", "r²SCAN can give a metal moments that are too large, or that the real one lacks, and can choose the wrong order."], "values": {"formation_energy_eV_per_atom": -0.053, "energy_above_hull_meV_per_atom": 24, "cohesive_energy_eV_per_atom": 2.0, "band_gap_eV": 0.0, "states_at_fermi_level_per_eV_per_atom": 1.0, "unenhanced_sommerfeld_coefficient_mJ_per_K2_per_mol_of_atoms": 2.36, "density_g_per_cm3": 3.81, "volume_Å3_per_atom": 54.56, "magnetic_order": "ferromagnetic", "kind_of_order_is_decided_in_this_method": true, "net_moment_μB_per_formula_unit": 0.48, "dimensions_of_bonding": 3, "is_polar": false, "nearest_neighbours_Å": {"Ba–Zn": 3.45, "Ba–Ba": 3.98}, "neighbours": {"Ba1": "12 Ba at 4.31 to 4.77 Å [cuboctahedron]", "Ba2": "2 Zn at 3.68 Å and 9 Ba at 3.98 to 4.77 Å", "Ba3": "2 Zn at 3.45 Å (77° apart) and 10 Ba at 3.98 to 4.74 Å", "Zn": "8 Ba (4 at 3.45 and 4 at 3.68 Å) [cube]"}, "lowest_mixture_of_other_formulas": [{"formula": "Ba2Zn", "space_group": "I4/mmm", "share_of_atoms": 0.5, "formation_energy_eV_per_atom": -0.149, "structure_is_from": "the Materials Project"}, {"formula": "Ba", "share_of_atoms": 0.5}], "energy_above_that_mixture_meV_per_atom": 22}, "structure": {"cell": {"a": 15.238, "b": 4.314, "c": 10.99, "beta": 115.03}, "sites": [["Ba", "2a", 0, 0, 0], ["Ba", "4i", 0.3344, 0, 0.2287], ["Ba", "4i", 0.3774, 0, 0.6191], ["Zn", "2c", 0, 0, 0.5]], "relaxed_in": "r²SCAN", "before_relaxation": {"source": "a calculated one from the Alexandria database", "space_group": "C2/m", "cell": {"a": 15.051, "b": 4.292, "c": 10.749, "beta": 113.47}, "sites": [["Ba", "2a", 0, 0, 0], ["Ba", "4i", 0.3354, 0, 0.2255], ["Ba", "4i", 0.3744, 0, 0.6253], ["Zn", "2c", 0, 0, 0.5]]}}, "notes_on_the_results": {"notes": ["The crystal lies 24 meV per atom above another structure of this formula, one from Alexandria in space group P4/mmm. That structure has a formation energy of −0.077 eV per atom and 55.4 Å³ per atom, and is listed with 6 atoms in its primitive cell. On its own mesh of k-points, that structure's gap is zero in r²SCAN."]}, "run_times": {"relaxation_and_ground_state": ["The learned potential PET-MAD, first guess at the structure, which DFT may not use (6 atoms): 9 s on 4 vCPUs (Intel Xeon).", "r²SCAN single point, 6 runs (6 atoms): from 10 s (108 k-points, light settings) to 46 s (120 k-points, spin-polarised, light settings) on 4 vCPUs, summing to 3.0 min.", "r²SCAN single point, 6 runs (spin-polarised, light settings): from 14 s (12 atoms, 60 k-points) to 33 s (24 atoms, 40 k-points) on 16 vCPUs (AMD EPYC), summing to 2.3 min.", "r²SCAN relaxation, 6 runs (spin-polarised): from 31 s (12 atoms, 60 k-points, 5 steps) to 1.8 min (24 atoms, 75 k-points, 4 steps) on 16 vCPUs, summing to 5.4 min.", "r²SCAN single point with band energies (6 atoms, 300 k-points, bands at 232 k-points, spin-polarised): 33 s on 16 vCPUs (AMD EPYC).", "Together these used 2.4 vCPU-hours."]}}